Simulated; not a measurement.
{"formula": "InAs", "space_group": "F-43m", "property": "relaxed structure and ground state", "method": {"name": "SCAN", "program": "VASP 6.6.1", "in_general": "The crystal is relaxed with density functional theory in VASP, a plane-wave PAW code, using SCAN, a meta-GGA functional, with spin. DFT starts from a learned potential's guess (PET-MAD or PET-OMat) where that lies near the starting structure, and from the starting structure too where the guess goes far. A few collinear magnetic orders are tried wherever a moment survives, and the relaxation keeps the starting symmetry unless such an order lowers it. All this is at 0 K, for perfectly ordered crystals, without zero-point energy, spin–orbit coupling, a Hubbard U or long-range dispersion forces. VASP gives the energies, forces and stresses, and our own optimiser moves the atoms and the cell, with the stress corrected for the finite cutoff."}, "values": {"volume_Å3_per_atom": 28.34, "density_g_per_cm3": 5.56, "formation_energy_eV_per_atom": -0.33, "band_gap_eV": 0.0, "magnetic_order": "none"}, "structure": {"cell": {"a": 6.098}, "sites": [["In", "4a", 0, 0, 0], ["As", "4c", 0.25, 0.25, 0.25]], "relaxed_in": "SCAN", "starting_structure": "a measured one from the Crystallography Open Database", "before_relaxation": {"space_group": "F-43m", "cell": {"a": 6.048}, "sites": [["In", "4a", 0, 0, 0], ["As", "4c", 0.25, 0.25, 0.25]]}}, "measured": ["Measured at an unlisted temperature: a = 6.048 Å (Iandelli, Gazzetta Chimica Italiana 71, 58, 1941; COD 1537448). Cells that old were often given in kX units, and so may be 0.2% too short. The relaxed volume is 2.5% larger."], "notes_on_the_results": {"notes": ["Relaxed InAs: space group F-43m, 2 atoms in the primitive cell, 28.34 Å³ per atom, 5.56 g/cm³", "Neighbours: In has 4 As at 2.64 Å [InAs₄ tetrahedron]. As has 4 In at 2.64 Å.", "Formation energy: −0.330 eV per atom, from tetragonal In (space group I4/mmm) and grey As (space group R-3m).", "Magnetism: no moments survive from a start with parallel spins.", "Band gap (SCAN): none, or under 0.05 eV, as the valence and conduction bands touch or nearly do. They are at most 0.01 eV apart, and the search goes no further. The density of states at the Fermi level, averaged over about 0.1 eV, is under 0.02 per eV per atom."]}, "run_times": {"this_calculation": ["The learned potential PET-MAD, first guess at the structure, which DFT may not use (2 atoms): 10 s on 4 vCPUs (AMD EPYC).", "VASP, SCAN single point (2 atoms, 5×5×5 k-mesh, spin-polarised, light settings): 45 s on 4 vCPUs (AMD EPYC).", "The learned potential PET-OMat, finite-difference Hessian to precondition DFT's relaxation, 2 runs (2 atoms): 8 to 19 s each on 4 vCPUs.", "VASP, SCAN relaxation, 2 runs (2 atoms, 3 steps): 2.8 min (1,024 k-points) and 3.7 min (2,000 k-points) on 4 vCPUs (AMD EPYC).", "VASP, SCAN single point with band energies (2 atoms, 9×9×9 k-mesh, bands at 302 k-points): 5.0 min on 4 vCPUs (AMD EPYC).", "Together these used 52 vCPU-minutes."]}}